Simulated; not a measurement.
{"formula": "RaInP", "space_group": "Pnma", "property": "relaxed structure and formation energy", "method": {"name": "r²SCAN+rVV10", "program": "dft", "known_error": "On compounds with a large volume per atom in our tests, it missed measured formation enthalpies by 0.06 eV per atom and volumes by 1.7% on average."}, "notes": ["A learned potential took the relaxation's first steps, and DFT finished it. No distortion of lower symmetry was looked for, except any that an order of spins or orbitals brings, so the crystal may be unstable against one.", "The values with spin–orbit coupling rest on a further run, with no atom moved. All the others leave it out.", "The hull is built from a list of measured and predicted phases of these elements, in the same method. Most of those were relaxed by a learned potential and then loosely by DFT, which in a few left the potential's cell as it was.", "The formation energy is relative to bcc Ra, fcc In and black P (measured enthalpies usually start from red P or else from white P, which lies higher).", "Our list of phases has no other structure of this formula, so none was compared.", "Nearly all the compounds of Ra from which the hull is built are copies of like elements' compounds, so a missing competing phase is likelier than usual.", "Radium has no stable isotope, so this crystal is radioactive."], "caution": "Some of these results are doubtful; see the notes after them.", "values": {"formation_energy_eV_per_atom": -0.862, "energy_above_hull_meV_per_atom": 0, "cohesive_energy_eV_per_atom": 3.48, "band_gap_eV": 0.0, "states_at_fermi_level_per_eV_per_atom": 0.03, "unenhanced_sommerfeld_coefficient_mJ_per_K2_per_mol_of_atoms": 0.08, "density_g_per_cm3": 6.48, "volume_Å3_per_atom": 31.74, "magnetic_order": "none", "formation_energy_with_spin_orbit_eV_per_atom": -0.864, "band_gap_with_spin_orbit_eV": 0.0, "states_at_fermi_level_with_spin_orbit_per_eV_per_atom": 0.03, "dimensions_of_bonding": 3, "is_polar": false, "nearest_neighbours_Å": {"In–P": 2.63, "Ra–P": 3.27}, "neighbours": {"Ra": "5 P (1 at 3.27, 2 at 3.39 and 2 at 3.43 Å) [distorted RaP₅ square pyramid]", "In": "2 P at 2.63 and 2.75 Å and 2 In at 2.98 Å", "P": "2 In at 2.63 and 2.75 Å (142° apart) and 5 Ra (1 at 3.27, 2 at 3.39 and 2 at 3.43 Å)"}, "shortest_distances_of_other_pairs_Å": {"Ra–In": 3.64}, "lowest_mixture_of_other_formulas": [{"formula": "Ra3In2P4", "space_group": "C2/c", "share_of_atoms": 0.429, "formation_energy_eV_per_atom": -0.929, "structure_is_by_analogy": true}, {"formula": "Ra3InP3", "space_group": "Pnma", "share_of_atoms": 0.333, "formation_energy_eV_per_atom": -1.023, "structure_is_by_analogy": true}, {"formula": "RaIn4", "space_group": "I4/mmm", "share_of_atoms": 0.238, "formation_energy_eV_per_atom": -0.476, "structure_is_by_analogy": true}], "energy_above_that_mixture_meV_per_atom": -9}, "structure": {"cell": {"a": 7.787, "b": 5.135, "c": 9.525}, "sites": [["Ra", "4c", 0.1267, 0.25, 0.1584], ["In", "4c", 0.4932, 0.25, 0.921], ["P", "4c", 0.1643, 0.25, 0.8166]], "relaxed_in": "r²SCAN+rVV10", "before_relaxation": {"source": "a guess, made by putting other elements into another crystal's structure, with its cell estimated from like compounds, by learned potentials and a fit to DFT's volumes", "space_group": "Pnma", "cell": {"a": 7.796, "b": 5.152, "c": 9.745}, "sites": [["Ra", "4c", 0.1193, 0.25, 0.1506], ["In", "4c", 0.4968, 0.25, 0.9193], ["P", "4c", 0.1753, 0.25, 0.8104]]}}, "notes_on_the_results": {"notes": ["The states at the Fermi level are averaged over about 0.1 eV. Its bands overlap so little that this average may be what gives it most of them, so they and the Sommerfeld coefficient are only rough.", "Through its 5 P, Ra shares edges with 6 Ra, and corners with 8 Ra (Ra–P–Ra 119 to 156°). That count leaves out In.", "The relaxed crystal is itself among the listed phases, one built by analogy with a form of BaInP.", "No moments survive from a start with parallel spins.", "It has no gap, as the valence and conduction bands overlap, by at least 0.16 eV.", "With spin–orbit coupling it has no gap, as the valence and conduction bands overlap by at least 0.13 eV. Without it there is none, as they overlap by at least 0.16 eV. The two overlaps come from different k-points, so a change in them needn't all be the coupling's.", "Its bands, in r²SCAN+rVV10, touch or overlap only slightly, and that functional can close a real gap."]}, "run_times": {"relaxation_and_ground_state": ["The learned potential PET-MAD, first guess at the structure, which DFT may not use (12 atoms): 8 s on 4 vCPUs (AMD EPYC).", "r²SCAN+rVV10 single point, 2 runs (12 atoms): 19 s (90 k-points, light settings) and 1.8 min (45 k-points, spin-polarised) on 4 vCPUs (Intel Xeon).", "r²SCAN+rVV10 single point, 2 runs (12 atoms): 21 s (90 k-points, spin-polarised, light settings) and 35 s (240 k-points) on 16 vCPUs (Intel Xeon).", "r²SCAN+rVV10 relaxation (12 atoms, 108 k-points, 7 steps): 2.0 min on 16 vCPUs (Intel Xeon).", "r²SCAN+rVV10 single point with band energies, 4 runs (12 atoms, 120 k-points): from 18 s (bands at 21 k-points) to 1.8 min (bands at 363 k-points) on 16 vCPUs (Intel Xeon), summing to 3.2 min.", "r²SCAN+rVV10 single point with density of states (12 atoms, 64 k-points, 512-point k-mesh for the density of states): 14 s on 16 vCPUs (AMD EPYC).", "r²SCAN+rVV10+SOC single point with density of states (12 atoms, 64 k-points, 512-point k-mesh for the density of states): 5.2 min on 16 vCPUs (Intel Xeon).", "r²SCAN+rVV10+SOC single point with band energies (12 atoms, 64 k-points, bands at 14 k-points): 3.3 min on 16 vCPUs (Intel Xeon).", "Together these used 4.1 vCPU-hours."]}}